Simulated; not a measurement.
{"formula": "SrMgSbBr", "space_group": "R-3m", "property": "one free layer's structure and bands, and the energy to peel it off the crystal", "method": {"name": "r²SCAN+rVV10, with HSE06 for the gap that is marked so", "program": "dft", "known_error": "In our tests its exfoliation energies lay within the wide scatter of measurements for three crystals and 35% under the one measurement for a fourth, the gaps of 11 monolayers were on average a fifth narrower than tunnelling spectra give on a substrate (which itself narrows them), and the ionisation energies of three dichalcogenides were within 0.15 eV of the usual values on a substrate, so that with the narrow gaps their affinities came out 0.4 to 0.6 eV too large, while wide-gap BN's ionisation energy was 1.5 eV too small. Those tests were all without HSE06."}, "notes": ["The layer's other figures leave out spin–orbit coupling.", "The shortest contact between the crystal's layers is Br–Br.", "The layer was relaxed with about 14 Å of vacuum between its images, keeping its symmetry, and wasn't tested for distortions or unstable vibrations. Its cell is converged to about 0.3% by its stress, with any steps made between relaxations in fixed cells.", "The space group and the ground state are the bulk crystal's, as are the sizes of the errors in the later notes, though their warnings about the method hold for the layer too.", "The remaining notes are on the crystal's structure and ground state.", "The gap in r²SCAN+rVV10 is typically 20 to 30% too narrow, by our tests.", "With spin–orbit coupling a gap in r²SCAN+rVV10 is usually too narrow, so it needn't be nearer the real one than the gap without."], "caution": "Some of these results are doubtful; see the notes after them.", "structure": {"free_layer": {"layer_group_in_its_standard_setting": "p-3m1", "cell": {"a": 4.665, "b": 4.665, "gamma": 120.0}, "columns": ["element", "x", "y", "height_Å"], "atoms": [["Sr", 0.0, 0.0, -3.954], ["Sr", 0.0, 0.0, 3.954], ["Mg", 0.3333, 0.6667, -0.992], ["Mg", 0.6667, 0.3333, 0.992], ["Sb", 0.6667, 0.3333, -1.907], ["Sb", 0.3333, 0.6667, 1.907], ["Br", 0.3333, 0.6667, -5.436], ["Br", 0.6667, 0.3333, 5.436]], "relaxed_in": "r²SCAN+rVV10"}, "bulk_crystal": {"cell": {"a": 4.716, "c": 39.53}, "sites": [["Sr", "6c", 0, 0, 0.0995], ["Mg", "6c", 0, 0, 0.3081], ["Sb", "6c", 0, 0, 0.3813], ["Br", "6c", 0, 0, 0.1987]], "relaxed_in": "r²SCAN+rVV10", "starting_structure": "a calculated one from the Alexandria database"}}, "values": {"exfoliation_energy_meV_per_Å2": 13.7, "exfoliation_energy_meV_per_atom": 33, "layer_band_gap_eV": 1.91, "layer_gap_is_direct": false, "layer_least_direct_gap_eV": 2.49, "layer_valence_top_at": "Γ", "layer_conduction_bottom_at": "M", "layer_band_gap_hse06_eV": 2.13, "layer_band_gap_with_spin_orbit_eV": 1.72, "layer_ionisation_energy_eV": 5.11, "layer_electron_affinity_eV": 3.2, "layer_magnetic_order": "none", "layer_thickness_between_outermost_nuclei_Å": 10.87, "layer_strain_when_freed_percent": -1.1, "layer_spacing_in_the_crystal_Å": 13.18, "shortest_contact_between_layers_Å": 3.72}, "ground_state": {"method": "r²SCAN+rVV10", "program": "dft", "energy_above_hull_meV_per_atom": 23, "magnetic_order": "none"}, "notes_on_the_results": {"notes": ["Where the edges lie is less sure than the gap, since other valleys may come close.", "In HSE06, by the DFT code, at the same positions and without spin–orbit coupling, the layer's gap is 2.13 eV, indirect by 0.50 eV. The crystal's gap in HSE06 is 2.06 eV.", "In the DFT code's r²SCAN+rVV10, the layer's gap is 1.72 eV with spin–orbit coupling and 1.91 eV without."]}, "run_times": {"this_property": ["r²SCAN+rVV10 single point, 10 runs (8 atoms): from 5 s (75 k-points) to 20 s (25 k-points, cell with vacuum) on 4 vCPUs (Intel Xeon), summing to 1.7 min.", "r²SCAN+rVV10 relaxation in a fixed cell, 3 runs (8 atoms, 25 k-points, cell with vacuum, 5 steps): 25 to 27 s each on 4 vCPUs (Intel Xeon), summing to 77 s.", "r²SCAN+rVV10 single point with band energies, 4 runs (8 atoms, 25 k-points, cell with vacuum): from 12 s (bands at 16 k-points) to 37 s (bands at 27 k-points) on 4 vCPUs (Intel Xeon), summing to 1.9 min.", "HSE06 single point with band energies, 2 runs (8 atoms): 16 s (49 k-points, bands at 2 k-points) and 32 s (25 k-points, bands at 3 k-points, cell with vacuum) on 16 vCPUs (Intel Xeon).", "r²SCAN+rVV10+SOC single point with band energies, 2 runs (8 atoms, 25 k-points, cell with vacuum): 9 s (with a search for the band edges over many further k-points) and 15 s (bands at 7 k-points) on 16 vCPUs (Intel Xeon).", "Together these used 39 vCPU-minutes."]}}